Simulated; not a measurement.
{"formula": "Ta4W3Mo4", "space_group": "C2/m", "property": "optical response and colour of a metal", "method": {"name": "r²SCAN", "program": "dft", "known_error": "In our tests on 21 metals, its reflectance near 633 nm missed the measured one by 4 percentage points in the median, but by 19 to 28 in copper, TiN and AuAl₂, and in an earlier test by 38 in VN."}, "notes": ["The spectrum is that of independent particles, without local fields or spin–orbit coupling. The free electrons' damping isn't calculated, but taken as 0.1 eV. The transitions between bands are smeared by 0.1 eV, and their lifetimes, which would smooth peaks and dips, are left out.", "A reflectance is a flat surface's at normal incidence, and the colour is that of its mirror reflection in daylight. They and ε are means over polarisations. The film is free-standing and has that mean ε, and the sunlight is AM1.5G. The sphere is far smaller than the wavelength, and a value for a range is a mean over photon energy.", "The lowest plasmon is taken as the first energy at which ε₁ rises through zero with an ε₂ under 2, or under 5 if that zero is sharp. The strongest peak of energy loss can lie far higher. Over 8 eV ε₁ often grazes zero, so the plasmon can be many eV wide, and another zero could have counted. Its energy hasn't been tested against measurement."], "structure": {"cell": {"a": 28.688, "b": 4.509, "c": 2.802, "beta": 93.48}, "sites": [["Ta", "4i", 0.0899, 0, 0.7177], ["Ta", "4i", 0.2733, 0, 0.1996], ["W", "2a", 0, 0, 0], ["W", "4i", 0.3647, 0, 0.898], ["Mo", "4i", 0.1806, 0, 0.4462], ["Mo", "4i", 0.455, 0, 0.6424]], "relaxed_in": "r²SCAN", "starting_structure": "a calculated one from the Alexandria database"}, "values": {"unscreened_plasma_energy_of_free_electrons_eV": 6.13, "least_unscreened_plasma_energy_over_polarisations_eV": 5.42, "polarisation_of_plasmon_and_onset": "in the direction in which the crystal conducts best", "lowest_plasmon_eV": 15.13, "interband_onset_eV": null, "reflectance_percent": {"450 nm": 57, "550 nm": 57, "633 nm": 60, "650 nm": 61}, "permittivity_at_633_nm": {"ε1": -3.9, "ε2": 25}, "interband_ε2": {"0.5 eV": 76, "0.75 eV": 56, "1 eV": 45, "1.25 eV": 38, "1.5 eV": 32, "2 eV": 24, "3 eV": 21, "5 eV": 19}, "plasmonic_quality_−ε1/ε2_at_633_nm": 0.16, "colour_CIELAB": {"L*": 80, "a*": 1, "b*": 1, "C*": 2}, "sunlight_absorbed_by_an_opaque_piece_percent": 34, "daylight_through_a_10_nm_film_percent": 18, "width_of_hyperbolic_range_eV": 0.0, "absorption_of_a_small_sphere_in_water_um2_per_um3": {"400 to 700 nm": 11, "700 to 1350 nm": 3.8}, "mean_interband_ε2_from_800_to_2500_nm": 47}, "ground_state": {"method": "r²SCAN", "program": "dft", "energy_above_hull_meV_per_atom": 76, "magnetic_order": "none"}, "notes_on_the_results": {"notes": ["The free electrons' plasma energy is 6.13 eV (6.8 perpendicular to the ab plane, 6.0 along b and 5.4 along a). The plasmon is given for light polarised in the direction in which the crystal conducts best. That polarisation's ε₁ first rises through zero at 2.08 eV, but with an ε₂ of 23 that is too damped to count as a plasmon. The lowest zero that is sharp, or has little loss, is the plasmon at 15.13 eV.", "Up to 8 eV, the mean ε₂ of the transitions between bands has a local peak of 20 at 5.1 eV. For light polarised in the direction in which the crystal conducts best, the ε₂ of the transitions between bands is already over 1 at 0.3 eV, the lowest energy that is looked at, so no onset is given. A clear window, in which it stays under 1 just above the plasmon, is looked for only where the plasmon lies under 5 eV.", "At 633 nm, depending on the polarisation, the reflectance runs from 58 to 62%, a contrast of 4 points.", "The absorption of a small sphere of it in water has no strong, clear peak between 0.5 and 5 eV, but rises to 28 μm² per μm³ by 5 eV. The sphere's plasmon needs ε₁ near −3.5 and a small ε₂.", "From 3.55 eV to 4.54 eV, ε₁ is negative for one polarisation and positive for another, and that is the widest of several such stretches. But to count as hyperbolic it has to be larger in size than ε₂ in both, and no such range is 0.05 eV wide. Within that stretch it comes nearest at 4.08 eV, where ε is −1.6 + 16i at 8° from c and 1.6 + 17i nearly perpendicular to the bc plane."]}, "run_times": {"this_property": ["r²SCAN single point with independent-particle optics (11 atoms, 336 k-points, 168-point k-mesh for the optics, 187 bands, k·p interpolation between the k-points): 97 s on 16 vCPUs (AMD EPYC)."]}}